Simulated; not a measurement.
{"material": "Hf0.5Zr0.5O2 with Ca on 9.38% of the cation sites and compensating vacancies on 4.69% of the O sites, stress-free", "series": ["Hf0.5Zr0.5O2 with 3 X on cation sites and 3 anion vacancies, in a cell of 32 formula units, stress-free: the element X changes", "Hf0.5Zr0.5O2 with n Ca on cation sites and n anion vacancies, in a cell of 32 formula units, stress-free: the number n changes", "Fluorite oxides with 3 Ca on cation sites and 3 anion vacancies, in a cell of 32 formula units, stress-free: the host changes"], "method": "Plane-wave PAW DFT in our DFT code, with static nuclei, in a neutral periodic cell of 32 formula units, Zr15Hf14Ca3O61. Structures were searched with the learned potential PET-MAD, which also proposed the steps, and relaxed on r²SCAN+rVV10's forces at the k-point (¼, ¼, ¼). Values in r²SCAN, PBEsol and LDA are each relaxed again in that functional, on its own lattice, and HSE06's are single points on the r²SCAN+rVV10 structures. Energies, gaps and charges are taken on four k-points that include Γ, after a search for lower electronic states, which also tries spin in the main method, and in the others if the gap is narrow. A gap is between the last filled and the first empty level there, a defect's included. The smooth cutoff is centred at 570 eV, or 510 eV in HSE06. The cell's edges are free and its angles held, but for the monoclinic phase's own. The polar phase's long axis is a, its polar and spacer layers alternate along b, and its polar axis is c. Space groups are those of the pure oxides. Each phase was tested for a plateau by relaxing its atoms further, towards 0.001 eV/Å, and then its cell if they moved, and any fall of over 0.5 meV per formula unit was kept. The cations are in one fixed quasi-random arrangement. Coordinations are Hoppe's effective ones, with their weighted bond lengths. PET-MAD tried each compensating vacancy or guest anion on each site in turn, separately in each stress-free phase. With several such vacancies that reaches only a few of their arrangements, so a phase's lowest one may lie several to tens of meV per formula unit under the one that is given. The search for the tetragonal phase leans against forms in which Hf and Zr lose their eighth bond, and of two searches for a sevenfold phase, one that keeps it whole is preferred to one that half collapses. Two cells' levels are lined up by the mean electrostatic potential at their O atoms. There is no vibrational, surface or interface energy.", "known_errors": ["The checks against measurements give mean differences, for r²SCAN+rVV10 unless another method is named. Our marks were set beforehand. A value's is in brackets, and changes between compositions or stresses have to be within 50% of their size, with 80% going the right way.", "The polar phase's lattice constants, against measured ones of HfO2 with Ce, Y or Zr and of ZrO2: 0.6% off on 16 values (mark 1%). This met our marks.", "The HSE06 gap, against a film of Hf0.5Zr0.5O2: 6% too high on 1 value (mark 10%). This met our marks.", "The tetragonal phase's energy over the monoclinic's at 0 K, against the heats of that change in hot HfO2 and ZrO2: 28% too high on 2 values (mark 30%); the change is 98% off. This missed our marks.", "Whether the dopants with which one lab found a high remanent polarisation (Y, La, Sr, Ba, Nd, Sm and Er) favour polar over monoclinic HfO2, at 6.25%, more than those with a low one (Al, Ga, In, Mg, Co and Ni): 42 of 42 pairs go the right way. This met our marks. The order within either group wasn't tested.", "Which way HfO2's phases move with more Y, Sr, Ba, Mg or Ce, against experiment: 5 of 6 go the right way. This met our marks. The wrong one is Mg's.", "Other dopants weren't checked, nor the effects of vacancies or strain.", "VASP's r²SCAN+rVV10 differs by 6% on 23 energies (of 36 meV per formula unit on average).", "In undoped crystals, on 33 energies (of 47 meV per formula unit on average), the differences from the RPA are 6% for r²SCAN+rVV10, 33% for r²SCAN, 13% for PBEsol, 35% for LDA and 50% for HSE06.", "A doped cell's stress-free phases are searched twice, the second time harder. So a lower form may remain.", "Another quasi-random arrangement of the dopants changed 84 energies between phases by 24% on average, and 28 meV per formula unit at most."], "doubts": ["Some of these results are doubtful; see the notes after them."], "energy_over_the_polar_phase_meV_per_formula_unit": {"monoclinic (P2₁/c)": {"r²SCAN+rVV10": -40.7, "r²SCAN": -54.3, "PBEsol": -53.5, "HSE06": -67.3, "methods_agree_on_the_sign": "yes among these, but the polar phase isn't kept in LDA"}, "antipolar orthorhombic (Pbca)": {"r²SCAN+rVV10": -40.2, "r²SCAN": -36.1, "PBEsol": -35.9, "HSE06": -35.8, "methods_agree_on_the_sign": "yes among these, but the polar phase isn't kept in LDA"}, "tetragonal (P4₂/nmc)": {"r²SCAN+rVV10": -83.2, "r²SCAN": -75.8, "PBEsol": -77.0, "HSE06": -77.9, "methods_agree_on_the_sign": "yes among these, but the polar phase isn't kept in LDA"}}, "lowest_of_these": {"r²SCAN+rVV10": "tetragonal", "r²SCAN": "tetragonal", "PBEsol": "tetragonal", "HSE06": "tetragonal"}, "r²SCAN+rVV10_over_the_polar_phase_in_two_other_quasi_random_arrangements_searched_once_meV_per_formula_unit": [{"monoclinic": -16.8, "antipolar": -10.7, "tetragonal": -61.8}, {"monoclinic": -22.6, "antipolar": -22.6, "tetragonal": -73.6}], "changes": {"from": "Hf0.5Zr0.5O2, stress-free", "the monoclinic (P2₁/c) phase's energy over the polar phase's, in meV per formula unit": {"r²SCAN+rVV10": -1.8, "r²SCAN": 1.4, "PBEsol": 2.9, "HSE06": -1.7, "methods_agree_on_the_sign": "too close to tell among these, but the polar phase isn't kept in LDA"}, "the antipolar orthorhombic (Pbca) phase's energy over the polar phase's, in meV per formula unit": {"r²SCAN+rVV10": -23.4, "r²SCAN": -23.1, "PBEsol": -21.9, "HSE06": -25.3, "methods_agree_on_the_sign": "yes among these, but the polar phase isn't kept in LDA"}, "the tetragonal (P4₂/nmc) phase's energy over the polar phase's, in meV per formula unit": {"r²SCAN+rVV10": -137.1, "r²SCAN": -132.2, "PBEsol": -127.5, "HSE06": -132.1, "methods_agree_on_the_sign": "yes among these, but the polar phase isn't kept in LDA"}, "the polar phase's gap, in eV": {"r²SCAN+rVV10": -0.48, "r²SCAN": -0.43, "PBEsol": -0.38, "HSE06": -0.5, "methods_agree_on_the_sign": "yes among these, but the polar phase isn't kept in LDA"}, "the polar phase's last filled and first empty levels, in eV": {"HSE06": [0.13, -0.36]}}, "phases": {"polar orthorhombic (Pca2₁)": {"search": "PET-MAD relaxed 451 starts, of which 194 kept this phase, and r²SCAN+rVV10 refined 9.", "r²SCAN+rVV10": {"a_b_c_A": [5.242, 5.067, 5.134], "volume_per_cation_site_A3": 34.09, "by_element": {"Ca": {"coordination": 6.5, "bond_A": 2.327, "bader_charge_e": 1.58}, "Hf": {"coordination": 6.4, "bond_A": 2.115, "bader_charge_e": 2.72}, "Zr": {"coordination": 6.3, "bond_A": 2.135, "bader_charge_e": 2.68}, "O": {"coordination": 3.3, "bond_A": 2.134, "bader_charge_e": -1.36}}, "mean_anion_shifts_from_fluorite_A": {"tetragonal_along_a": 0.297, "polar_along_c": 0.215, "antipolar_along_c": 0.213}, "rms_shift_from_the_pure_phase_A": 0.22}, "r²SCAN": {"a_b_c_A": [5.26, 5.079, 5.147]}, "PBEsol": {"a_b_c_A": [5.237, 5.059, 5.127]}, "gap_eV": {"r²SCAN+rVV10": 4.1, "r²SCAN": 4.15, "PBEsol": 3.65, "HSE06": 5.22}, "lowest_sites_found": [{"what": "anion vacancy", "bonded_sites": ["Ca", "Hf", "Hf"], "nearest_dopant_A": 2.0, "nearest_vacancy_A": 5.8}, {"what": "anion vacancy", "bonded_sites": ["Hf", "Zr", "Zr"], "nearest_dopant_A": 4.4, "nearest_vacancy_A": 4.8}, {"what": "anion vacancy", "bonded_sites": ["Ca", "Hf", "Zr"], "nearest_dopant_A": 2.0, "nearest_vacancy_A": 4.8}]}, "monoclinic (P2₁/c)": {"search": "PET-MAD relaxed 211 starts, of which 211 kept this phase, and r²SCAN+rVV10 refined 9.", "r²SCAN+rVV10": {"a_b_c_A": [5.313, 5.159, 5.184], "angles_deg": [90.0, 90.0, 98.8], "volume_per_cation_site_A3": 35.12, "by_element": {"Ca": {"coordination": 6.3, "bond_A": 2.323, "bader_charge_e": 1.58}, "Hf": {"coordination": 6.4, "bond_A": 2.114, "bader_charge_e": 2.71}, "Zr": {"coordination": 6.5, "bond_A": 2.132, "bader_charge_e": 2.67}, "O": {"coordination": 3.3, "bond_A": 2.133, "bader_charge_e": -1.36}}}, "r²SCAN": {"a_b_c_A": [5.331, 5.174, 5.195], "angles_deg": [90.0, 90.0, 98.8]}, "PBEsol": {"a_b_c_A": [5.307, 5.155, 5.182], "angles_deg": [90.0, 90.0, 99.0]}, "LDA": {"a_b_c_A": [5.258, 5.113, 5.142], "angles_deg": [90.0, 90.0, 99.0]}, "gap_eV": {"r²SCAN+rVV10": 4.08, "r²SCAN": 4.14, "PBEsol": 3.68, "LDA": 3.63, "HSE06": 5.22}, "last_filled_and_first_empty_levels'_shifts_from_the_polar_phase_eV": {"HSE06": [-0.1, -0.11]}, "lowest_sites_found": [{"what": "anion vacancy", "bonded_sites": ["Ca", "Hf", "Zr"], "nearest_dopant_A": 2.1, "nearest_vacancy_A": 2.9}, {"what": "anion vacancy", "bonded_sites": ["Ca", "Hf", "Zr"], "nearest_dopant_A": 2.0, "nearest_vacancy_A": 2.9}, {"what": "anion vacancy", "bonded_sites": ["Hf", "Hf", "Zr"], "nearest_dopant_A": 3.6, "nearest_vacancy_A": 5.5}]}, "antipolar orthorhombic (Pbca)": {"search": "PET-MAD relaxed 227 starts, of which 211 kept this phase, and r²SCAN+rVV10 refined 17.", "r²SCAN+rVV10": {"a_b_c_A": [5.199, 5.069, 5.128], "volume_per_cation_site_A3": 33.79, "by_element": {"Ca": {"coordination": 6.4, "bond_A": 2.338, "bader_charge_e": 1.59}, "Hf": {"coordination": 6.5, "bond_A": 2.12, "bader_charge_e": 2.72}, "Zr": {"coordination": 6.5, "bond_A": 2.142, "bader_charge_e": 2.68}, "O": {"coordination": 3.4, "bond_A": 2.141, "bader_charge_e": -1.36}}}, "r²SCAN": {"a_b_c_A": [5.214, 5.082, 5.142]}, "PBEsol": {"a_b_c_A": [5.191, 5.063, 5.121]}, "LDA": {"a_b_c_A": [5.144, 5.022, 5.08]}, "gap_eV": {"r²SCAN+rVV10": 4.22, "r²SCAN": 4.22, "PBEsol": 3.75, "LDA": 3.76, "HSE06": 5.34}, "last_filled_and_first_empty_levels'_shifts_from_the_polar_phase_eV": {"HSE06": [-0.18, -0.07]}, "lowest_sites_found": [{"what": "anion vacancy", "bonded_sites": ["Ca", "Zr", "Zr"], "nearest_dopant_A": 2.1, "nearest_vacancy_A": 3.0}, {"what": "anion vacancy", "bonded_sites": ["Ca", "Hf", "Zr"], "nearest_dopant_A": 2.0, "nearest_vacancy_A": 4.7}, {"what": "anion vacancy", "bonded_sites": ["Hf", "Hf", "Zr"], "nearest_dopant_A": 3.6, "nearest_vacancy_A": 3.0}]}, "tetragonal (P4₂/nmc)": {"search": "PET-MAD relaxed 227 starts, of which 218 kept this phase, and r²SCAN+rVV10 refined 17.", "r²SCAN+rVV10": {"a_b_c_A": [5.106, 5.127, 5.118], "volume_per_cation_site_A3": 33.5, "by_element": {"Ca": {"coordination": 6.7, "bond_A": 2.368, "bader_charge_e": 1.6}, "Hf": {"coordination": 6.7, "bond_A": 2.129, "bader_charge_e": 2.73}, "Zr": {"coordination": 6.8, "bond_A": 2.153, "bader_charge_e": 2.69}, "O": {"coordination": 3.5, "bond_A": 2.152, "bader_charge_e": -1.36}}, "rms_shift_from_the_pure_phase_A": 0.38, "share_of_Hf_and_Zr_with_eight_bonds_of_those_that_vacancies_allow": 0.28}, "r²SCAN": {"a_b_c_A": [5.124, 5.139, 5.133]}, "PBEsol": {"a_b_c_A": [5.101, 5.119, 5.112]}, "LDA": {"a_b_c_A": [5.054, 5.076, 5.068]}, "gap_eV": {"r²SCAN+rVV10": 4.22, "r²SCAN": 4.32, "PBEsol": 3.77, "LDA": 3.7, "HSE06": 5.36}, "last_filled_and_first_empty_levels'_shifts_from_the_polar_phase_eV": {"HSE06": [-0.13, 0.01]}, "note": "It's nearer to the cubic phase than to the tetragonal one, and that shift is from the cubic one.", "lowest_sites_found": [{"what": "anion vacancy", "bonded_sites": ["Ca", "Zr", "Zr", "Zr"], "nearest_dopant_A": 2.2, "nearest_vacancy_A": 3.6}, {"what": "anion vacancy", "bonded_sites": ["Hf", "Hf", "Zr", "Zr"], "nearest_dopant_A": 4.2, "nearest_vacancy_A": 5.7}, {"what": "anion vacancy", "bonded_sites": ["Ca", "Hf", "Hf", "Zr"], "nearest_dopant_A": 2.2, "nearest_vacancy_A": 3.6}]}, "non-polar orthorhombic (Pbcn)": {"search": "PET-MAD relaxed 515 starts, of which 17 kept this phase, and r²SCAN+rVV10 refined 3.", "not_found": "In r²SCAN+rVV10 it relaxed to a structure nearer to the tetragonal phase. It ended 0.35 Å rms from the pure tetragonal phase, with 4 atoms over 0.7 Å from its sites, and 24% of the way to the antipolar phase. That end lies at -38.4 meV per formula unit from the polar phase."}}, "r²SCAN+rVV10_structure_of_the_polar_phase": {"cell_A": [[10.484, 0.0, 0.0], [0.0, 10.134, 0.0], [0.0, 0.0, 10.269]], "fractional_positions": {"Ca": "0.0110 0.9993 0.0177; 0.2373 0.5100 0.2410; 0.5117 0.5189 0.5179", "Hf": "0.0140 0.0060 0.4959; 0.9771 0.2434 0.7468; 0.0215 0.5054 0.4945; 0.9855 0.7381 0.2488; 0.2456 0.2395 0.5102; 0.2621 0.7389 0.4796; 0.4918 0.2332 0.2314; 0.4832 0.2430 0.7512; 0.5115 0.5011 0.0019; 0.4855 0.7392 0.2480; 0.7348 0.0143 0.7415; 0.7695 0.2439 0.0012; 0.7669 0.2438 0.4921; 0.7475 0.7387 0.0168", "Zr": "0.9895 0.2430 0.2456; 0.0134 0.5163 0.9984; 0.9947 0.7365 0.7311; 0.2413 0.0036 0.2567; 0.2195 0.0243 0.7688; 0.2596 0.2488 0.0087; 0.2368 0.5086 0.7485; 0.2667 0.7389 0.9947; 0.5159 0.0052 0.9931; 0.5159 0.0178 0.4944; 0.5104 0.7440 0.7592; 0.7412 0.0104 0.2453; 0.7319 0.5030 0.2584; 0.7423 0.5007 0.7614; 0.7645 0.7421 0.4989", "O": "0.1442 0.1391 0.1349; 0.1137 0.1437 0.3810; 0.1225 0.1443 0.6294; 0.1143 0.1533 0.8731; 0.0669 0.3972 0.1506; 0.1855 0.4050 0.4320; 0.0763 0.4018 0.6704; 0.1831 0.4115 0.9186; 0.1198 0.6608 0.1097; 0.1135 0.6492 0.3743; 0.1417 0.6394 0.6152; 0.1159 0.6378 0.8614; 0.0813 0.9056 0.2109; 0.1918 0.9204 0.4419; 0.0860 0.9008 0.6653; 0.1652 0.8896 0.9079; 0.3946 0.0926 0.1298; 0.3758 0.1585 0.3848; 0.3727 0.0991 0.6324; 0.3604 0.1130 0.8830; 0.3337 0.3326 0.1688; 0.3408 0.3606 0.6475; 0.4300 0.3414 0.9204; 0.3926 0.6173 0.1135; 0.3716 0.6232 0.3715; 0.3793 0.6801 0.6301; 0.3712 0.6044 0.8691; 0.3247 0.8458 0.1600; 0.4217 0.8727 0.3992; 0.4192 0.8563 0.8995; 0.6356 0.1407 0.1159; 0.6187 0.1421 0.3640; 0.6304 0.1527 0.6187; 0.6117 0.1391 0.8695; 0.5667 0.4057 0.1767; 0.6680 0.3959 0.4202; 0.5785 0.4092 0.7068; 0.6848 0.4116 0.9407; 0.6322 0.6352 0.1337; 0.6250 0.6606 0.3764; 0.6520 0.6464 0.6420; 0.6152 0.6379 0.8897; 0.5887 0.8919 0.1538; 0.6840 0.9139 0.4238; 0.5671 0.9114 0.6643; 0.6850 0.8972 0.9071; 0.8791 0.1200 0.1291; 0.8676 0.1057 0.3743; 0.8824 0.1059 0.6209; 0.8574 0.1154 0.8682; 0.8187 0.3462 0.1733; 0.9300 0.3454 0.4195; 0.8205 0.3444 0.6630; 0.9187 0.3645 0.9031; 0.8764 0.6067 0.1268; 0.8690 0.6049 0.3775; 0.8947 0.6026 0.6253; 0.8705 0.6550 0.8815; 0.8425 0.8575 0.1480; 0.9302 0.8419 0.4239; 0.8318 0.8513 0.6786"}}, "notes_on_the_results": {"doubts": ["Of two searches for the stress-free polar phase, before any neutral vacancy was added, the less distorted cell was kept, which lay 24% of the way to another phase or variant. The other, at 41%, was 36 meV per formula unit lower in r²SCAN+rVV10.", "In LDA, the polar phase relaxed to a structure nearer to the tetragonal phase. It ended 0.32 Å rms from the pure tetragonal phase, with 4 atoms over 0.7 Å from its sites, and 20% of the way to the antipolar phase.", "The cell that is listed as tetragonal is so only on average. It has distorted with the cell's own period, and only 28% of the Hf and Zr that could have eight bonds keep them. An undistorted tetragonal phase would lie higher."]}, "run_times": ["one phase's search with PET-MAD, and its r²SCAN+rVV10 relaxations in our DFT code, 15 runs (93 atoms): 1,124 to 4,402 s each on 4 vCPUs (AMD EPYC).", "one phase's search with PET-MAD, and its r²SCAN+rVV10 relaxations in our DFT code, 5 runs (93 atoms): 2,648 to 8,130 s each on 8 vCPUs (AMD EPYC).", "tighter r²SCAN+rVV10 relaxations of the phases in our DFT code, 12 runs (93 atoms): 82 to 203 s each on 8 vCPUs (Intel Xeon).", "r²SCAN+rVV10 single points in our DFT code, with a search for lower electronic states and Bader charges (93 atoms): 685 s on 16 vCPUs (AMD EPYC).", "the phases, bands and saddle relaxed again in r²SCAN, in our DFT code, with steps from PET-MAD (93 atoms): 2,404 s on 8 vCPUs (AMD EPYC).", "tighter r²SCAN relaxations of the phases in our DFT code (93 atoms): 346 s on 8 vCPUs (Intel Xeon).", "r²SCAN single points in our DFT code, with a search for lower electronic states (93 atoms): 291 s on 16 vCPUs (AMD EPYC).", "the phases, bands and saddle relaxed again in PBEsol, in our DFT code, with steps from PET-MAD (93 atoms): 1,377 s on 8 vCPUs (AMD EPYC).", "tighter PBEsol relaxations of the phases in our DFT code (93 atoms): 250 s on 8 vCPUs (Intel Xeon).", "PBEsol single points in our DFT code, with a search for lower electronic states (93 atoms): 82 s on 16 vCPUs (AMD EPYC).", "the phases, bands and saddle relaxed again in LDA, in our DFT code, with steps from PET-MAD (93 atoms): 245 s on 8 vCPUs (AMD EPYC).", "tighter LDA relaxations of the phases in our DFT code (93 atoms): 180 s on 8 vCPUs (Intel Xeon).", "LDA single points in our DFT code, with a search for lower electronic states (93 atoms): 37 s on 16 vCPUs (AMD EPYC).", "HSE06 single points in our DFT code, with a search for lower electronic states (93 atoms): 67 s on one H200.", "r²SCAN+rVV10 single points in our DFT code, with a search for lower electronic states, 2 runs (93 atoms): 148 to 163 s each on 8 vCPUs (AMD EPYC)."]}